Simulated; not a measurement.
{"formula": "PbUCl6", "space_group": "P-31c", "property": "band gap", "method": {"name": "HSE06, without phonons or spin–orbit coupling", "program": "dft", "known_error": "We have no test on such magnets, and in our tests on four magnetic dioxides of actinides HSE06 missed the measured gap by 0.3 eV on average."}, "notes": ["The least direct gap is taken within one spin.", "Spin–orbit coupling, which is left out, may narrow this gap.", "In our tests on 186 insulators with lead, it took 0.3 eV off the gap in the median, and up to 1.4.", "The remaining notes are on the crystal's structure and ground state.", "The ground state's moments on uranium are the spins alone, without the orbital moments that spin–orbit coupling brings. The real moments on uranium, and their order, may be quite different, or they may vanish.", "r²SCAN+U can choose the wrong magnetic order, or give one to a crystal that really has none."], "caution": "Some of these results are doubtful; see the notes after them.", "structure": {"cell": {"a": 6.737, "c": 12.867}, "sites": [["Pb", "2b", 0, 0, 0], ["U", "2c", "1/3", "2/3", 0.25], ["Cl", "12i", 0.0089, 0.3554, 0.1301]], "relaxed_in": "r²SCAN+U (U = 1 eV on uranium)", "starting_structure": "a calculated one, made by putting other elements into a structure from the Materials Project or the Crystallography Open Database and relaxing it with the learned potential PET-OMat"}, "values": {"band_gap_eV": 3.05, "gap_type": "indirect", "valence_top_at": "Γ", "conduction_bottom_at": "M", "least_direct_gap_eV": 3.13, "least_direct_gap_at": "M", "band_gap_with_spin_orbit_eV": null, "sizes_of_the_largest_moments_within_atomic_spheres_μB": {"U": 1.88}}, "ground_state": {"method": "r²SCAN+U", "program": "dft", "energy_above_hull_meV_per_atom": 21, "band_gap_eV": 1.73, "band_gap_with_spin_orbit_eV": 1.34, "magnetic_order": "ferromagnetic", "kind_of_order_is_decided_in_this_method": false}, "notes_on_the_results": {"notes": ["Both edges belong to the majority spin.", "HSE06's state is the lower of two that were found with the d or f orbitals filled differently, by 102 meV per atom.", "HSE06 with spin–orbit coupling isn't set up here for magnets. The change that the coupling makes in r²SCAN+U would leave a gap of 2.66 eV, but what it does to this partly filled shell there needn't hold in HSE06.", "The remaining notes are on the crystal's structure and ground state.", "The magnetic order is undecided, since the lowest states are too close to rank with confidence.", "The gap depends on the order: in r²SCAN+U and on the same k-points, another state, with opposed spins and no net moment, has a gap that is 0.10 eV wider."]}, "run_times": {"this_property": ["HSE06 single point with band energies (16 atoms, 18 k-points, bands at 2 k-points, spin-polarised): 4.0 min on 16 vCPUs (Intel Xeon).", "HSE06 single point with band energies (16 atoms, 18 k-points, bands at 2 k-points, spin-polarised): 2.7 min on 32 vCPUs (Intel Xeon).", "PBEsol+U single point, 2 runs (16 atoms, 12 k-points, spin-polarised): 23 to 31 s each on 4 vCPUs (Intel Xeon).", "PBEsol+U search for the lowest filling of the orbitals (16 atoms, 12 k-points, spin-polarised, light settings): 67 s on 4 vCPUs (Intel Xeon).", "Together these used 2.6 vCPU-hours."]}}